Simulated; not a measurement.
{"material": "amorphous In₅₀Zn₅₀ oxide", "family": "amorphous oxide semiconductors", "design": {"base": "Zn", "second": "In", "second_percent": 50, "third": null, "third_percent": 0, "fourth": null, "fourth_percent": 0}, "nominal_atomic_percent": {"In": 22.22, "O": 55.56, "Zn": 22.22}, "method": "One cell of this glass, which learned potentials quenched from the melt and DFT then relaxed. One cell's values scatter about the glass's. Springs kept the hot anions from pairing. So fast a quench leaves more disorder than a real glass has, and the composition may really crystallise or unmix. VASP then calculated the cells in r²SCAN+rVV10 at one k-point, without spin. A cell counts as relaxed if no force is over 0.15 eV/Å. A learned potential proposes how the ions follow a strain or a field, and directions in which it slides are pinned. That can leave one cell's modulus a fifth too high. The moduli are Voigt's averages, an upper bound. Neighbours are counted within 1.32 times the cation's usual distance to its three nearest anions, and their means are over the cations. The mean bond length averages each kind of bond's median. The formation energy is from the elements' crystals and molecules, whose runs had their own cutoff and k-meshes, with no correction. The electrons' responses are plain r²SCAN's. ε∞ is from our DFT code, by perturbation theory on a 3×3×3 mesh, with the cells as VASP had relaxed them. The ions' part of κ is VASP's, with Born charges from a finite field at one k-point. The spectrum is VASP's, of independent electrons on a 3×3×3 mesh, with the empty bands raised by HSE06's shift. Tauc's line is fitted where α is 30,000 to 200,000 per cm, and no gap is given where it ends well below the cells' lowest transitions. The index is at 633 nm, from our DFT code's ε∞, with that spectrum's dispersion.", "check_against_measurements": {"summary": "Against measurements on dense films and bulk glasses of oxides and oxynitrides, this method's mean error, and its root-mean-square error in a change, were: density 1% low and 5% (45 cases); Young's modulus 18% low and 21% (29 cases); index 1% high and 3% (34 cases); dielectric constant κ 3% low and 37% (76 cases); Tauc gap 13% low and 23% (31 cases, and 1 with no value). Over amorphous materials of all sorts, they were 1% high and 2% for 50 bond lengths, and 1% high and 13% for 53 coordination numbers. No formation energy or thermal conductivity was compared. Those cases had ε∞ from VASP's finite field at one k-point, so the index and κ with our DFT code's ε∞ haven't been compared with measurements.", "properties": {"density": {"bar": "met", "least_change_taken_as_resolved": "12%"}, "Young's modulus": {"bar": "missed, with an error in a change of 21% (23% among films), against a bar of 11% and 64% for predicting no change", "least_change_taken_as_resolved": "26%"}, "refractive index": {"bar": "missed, with an error in a change of 4.1% among films, against a bar of 3.5% and 19% for predicting no change", "least_change_taken_as_resolved": "7%"}, "dielectric constant κ": {"bar": "missed, with an error in a change of 37% (45% among films), against a bar of 15% and 90% for predicting no change", "least_change_taken_as_resolved": "57%"}, "mean bond length": {"bar": "missed, with an error in a change of 2.7% among films, against a bar of 2% and 22% for predicting no change", "least_change_taken_as_resolved": "4%"}, "mean coordination number": {"bar": "missed, with an error in a change of 13% (15% among films), against a bar of 10% and 69% for predicting no change", "least_change_taken_as_resolved": "17%"}}}, "atoms_in_the_cell": {"In": 22, "O": 55, "Zn": 22}, "density_g_per_cm3": 6.399, "youngs_modulus_gpa": 90.277, "mean_coordination": 4.909, "mean_bond_length_angstrom": 2.087, "formation_energy_ev_per_atom": -1.673, "static_dielectric_constant": 14.098, "refractive_index": 2.212, "bulk_modulus_gpa": 101.379, "shear_modulus_gpa": 33.397, "electronic_dielectric_constant": 4.52, "hse06_gap_between_levels_at_gamma_ev": 2.09, "failures": [], "structure_from_the_learned_potential": {"cubic_cell_side_angstrom": 10.817, "positions_angstrom": {"In": [[10.233, 6.477, 7.231], [7.534, 8.007, 9.083], [6.207, 5.172, 10.551], [1.759, 3.564, 3.782], [6.755, 2.026, 5.623], [1.037, 1.009, 5.375], [10.768, 5.523, 10.269], [9.819, 5.276, 2.227], [0.459, 0.897, 1.27], [8.29, 10.616, 0.382], [3.671, 0.291, 3.516], [4.512, 8.245, 9.157], [3.303, 2.526, 0.381], [3.497, 3.025, 6.355], [2.94, 5.849, 1.666], [2.45, 0.237, 8.983], [0.816, 3.049, 7.887], [6.685, 10.089, 3.7], [5.873, 2.18, 8.934], [6.791, 5.01, 7.315], [3.481, 5.311, 9.281], [6.02, 7.777, 1.417]], "O": [[10.81, 7.276, 9.086], [8.131, 3.494, 6.484], [2.379, 7.759, 2.528], [7.64, 9.283, 1.955], [6.924, 1.29, 10.651], [8.059, 0.778, 4.307], [10.392, 6.953, 1.025], [8.064, 6.406, 2.827], [6.64, 3.916, 1.387], [9.001, 3.758, 3.496], [2.487, 4.344, 7.7], [6.659, 0.909, 7.434], [4.615, 3.722, 10.102], [5.311, 0.295, 4.977], [4.895, 6.329, 2.786], [5.394, 3.265, 7.038], [2.919, 1.98, 4.6], [10.282, 10.732, 6.155], [0.458, 1.778, 3.268], [10.301, 9.821, 1.002], [0.965, 5.377, 3.114], [9.739, 5.948, 5.277], [7.372, 6.882, 0.028], [4.384, 6.633, 0.176], [0.523, 3.145, 5.686], [4.547, 1.27, 1.792], [4.224, 1.079, 9.747], [1.952, 5.081, 10.739], [3.589, 9.826, 7.6], [8.797, 9.64, 9.382], [10.348, 4.647, 8.332], [10.097, 1.815, 8.584], [4.914, 9.309, 2.738], [3.216, 4.751, 5.063], [0.696, 9.92, 8.752], [2.09, 10.551, 2.084], [2.837, 9.143, 10.121], [7.297, 3.789, 9.238], [9.608, 4.167, 0.488], [3.27, 3.757, 2.149], [10.272, 8.519, 3.792], [8.203, 6.651, 7.667], [7.519, 8.701, 5.066], [2.171, 1.54, 7.273], [1.182, 7.332, 6.156], [6.062, 8.727, 7.765], [6.423, 6.008, 5.484], [5.818, 9.2, 10.596], [9.205, 1.46, 1.324], [5.969, 3.437, 4.126], [3.021, 7.048, 8.189], [2.154, 10.081, 4.738], [4.026, 7.65, 5.552], [1.582, 1.657, 10.51], [5.51, 6.021, 8.653]], "Zn": [[9.2, 9.709, 5.071], [8.116, 2.896, 0.461], [5.319, 10.455, 6.991], [2.727, 8.994, 1.108], [3.976, 7.85, 3.688], [5.3, 0.155, 0.323], [9.31, 8.194, 2.056], [9.902, 10.804, 8.05], [5.902, 7.775, 6.129], [8.093, 6.846, 4.718], [1.639, 8.248, 8.629], [7.249, 4.615, 3.13], [10.501, 8.828, 10.219], [0.478, 6.845, 4.372], [5.207, 2.982, 2.415], [2.774, 6.132, 6.393], [9.617, 3.969, 5.336], [8.855, 3.172, 8.332], [4.984, 5.209, 4.422], [1.102, 9.292, 3.244], [2.628, 8.905, 6.189], [9.259, 1.857, 3.249]]}}, "structure_relaxed_by_dft": {"cubic_cell_side_angstrom": 10.793, "positions_angstrom": {"In": [[10.216, 6.462, 7.198], [7.52, 7.981, 9.06], [6.191, 5.15, 10.529], [1.746, 3.552, 3.774], [6.747, 2.02, 5.612], [1.025, 1.003, 5.376], [10.734, 5.511, 10.234], [9.792, 5.281, 2.223], [0.458, 0.909, 1.259], [8.269, 10.596, 0.38], [3.647, 0.299, 3.515], [4.504, 8.236, 9.122], [3.298, 2.51, 0.382], [3.489, 3.01, 6.342], [2.915, 5.837, 1.67], [2.449, 0.219, 8.969], [0.829, 3.022, 7.916], [6.643, 10.074, 3.673], [5.858, 2.166, 8.911], [6.783, 4.999, 7.299], [3.472, 5.302, 9.271], [6.037, 7.727, 1.426]], "O": [[10.774, 7.257, 9.057], [8.115, 3.482, 6.464], [2.364, 7.745, 2.532], [7.608, 9.266, 1.948], [6.903, 1.286, 10.621], [8.025, 0.775, 4.282], [10.371, 6.946, 1.016], [8.019, 6.409, 2.799], [6.62, 3.907, 1.392], [8.981, 3.765, 3.482], [2.489, 4.32, 7.7], [6.661, 0.905, 7.414], [4.604, 3.704, 10.075], [5.289, 0.3, 4.963], [4.892, 6.315, 2.783], [5.386, 3.261, 7.027], [2.906, 1.974, 4.592], [10.228, 10.729, 6.149], [0.452, 1.778, 3.262], [10.273, 9.808, 1.01], [0.975, 5.366, 3.09], [9.723, 5.941, 5.24], [7.382, 6.846, 0.022], [4.375, 6.608, 0.184], [0.532, 3.138, 5.692], [4.546, 1.263, 1.795], [4.217, 1.063, 9.729], [1.936, 5.069, 10.717], [3.583, 9.797, 7.583], [8.777, 9.617, 9.363], [10.329, 4.632, 8.298], [10.072, 1.804, 8.603], [4.866, 9.287, 2.7], [3.195, 4.738, 5.053], [0.694, 9.893, 8.737], [2.099, 10.55, 2.059], [2.841, 9.114, 10.112], [7.28, 3.784, 9.216], [9.591, 4.16, 0.491], [3.261, 3.745, 2.147], [10.245, 8.51, 3.785], [8.192, 6.64, 7.631], [7.475, 8.688, 5.036], [2.171, 1.519, 7.263], [1.18, 7.32, 6.141], [6.059, 8.716, 7.744], [6.416, 5.984, 5.468], [5.817, 9.155, 10.578], [9.187, 1.464, 1.313], [5.955, 3.424, 4.132], [3.017, 7.025, 8.169], [2.13, 10.058, 4.721], [4.02, 7.63, 5.551], [1.569, 1.669, 10.459], [5.506, 6.021, 8.633]], "Zn": [[9.165, 9.703, 5.043], [8.096, 2.893, 0.451], [5.312, 10.428, 6.956], [2.85, 9.002, 1.14], [3.96, 7.826, 3.692], [5.289, 0.135, 0.33], [9.288, 8.19, 2.051], [9.859, 10.772, 8.05], [5.898, 7.754, 6.116], [8.075, 6.838, 4.696], [1.631, 8.216, 8.614], [7.222, 4.613, 3.136], [10.488, 8.8, 10.211], [0.497, 6.84, 4.347], [5.193, 2.979, 2.417], [2.766, 6.108, 6.389], [9.604, 3.958, 5.323], [8.837, 3.162, 8.31], [4.962, 5.199, 4.424], [1.093, 9.281, 3.201], [2.611, 8.886, 6.174], [9.225, 1.861, 3.234]]}}, "run_times": ["r²SCAN response to a field in our DFT code, 4 runs (99 atoms): 29 to 34 s each on one H100."]}